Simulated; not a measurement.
{"property": "XPS core-level shifts at a defect", "host": "silicon", "formula": "Si", "space_group": "Fd-3m", "defect": "Al on a site of Si next to Al on a site of Si", "symbol": "Al_Si–Al_Si(0)", "charge": 0, "series": ["Core-level shifts of the host's atoms around a guest on a site of Si next to Al on a site of Si in silicon"], "method": "Every value is calculated by DFT, and not measured, in the plane-wave PAW program VASP 6.6.1. The cell has 216 sites, on a lattice from r²SCAN in our DFT code, with one mean-value k-point, a cutoff of 320 eV and the PAW files Al_GW and Si_GW. The start is the lowest state of this charge in an earlier search of many sites, shapes and spins, in r²SCAN and HSE06. Its relaxation is in the meta-GGA r²SCAN, as a closed shell. That state's bonds, charges and core levels are used to choose at most three atoms, within 5.5 Å of the defect. On that structure, r²SCAN, the screened hybrid HSE06 and the GGA PBEsol give each one's binding energy as the difference of two total energies (ΔSCF), without and with a whole core hole. Its electron leaves the cell, the valence electrons relax, and the atoms and the other core electrons are held. The hole has no spin, and there is no spin–orbit coupling. Such an energy holds a constant of the PAW file, so only its shift is given, from a reference in the same supercell. Our own code aligns each cell with the perfect one by its far atoms' core levels, and takes out the potential of a charged defect's images, as Kumagai and Oba's point charges (Phys. Rev. B 89, 195205) in the crystal's calculated static permittivity. The warm-ups start from neutral atoms' density, which in a charged cell draws a harmless warning from VASP's mixer (BRMIX).", "definitions": "A positive shift is to a higher binding energy. It's that between two peaks of one sample, with one Fermi level, in the limit of few defects. A defect that moves the Fermi level also moves all the peaks together, which isn't counted. A charged defect's own potential is counted, with no screening by free carriers or by a nearby defect of the other sign. The initial-state part is from the Kohn–Sham core level in the ground state, and the screening part is the rest, which is negative where the electrons screen the hole better than at the reference. The final state is the one that an SCF with a closed shell reached, and there are no satellites, widths or intensities. Few atoms lie beside a dilute defect, so a shift doesn't show that its peak could be seen. A small v is a vacancy.", "lab_check": "This method missed its lab check, whose mark was a mean miss of 25%. On 36 shifts of a host's atom with one or two known bonds changed, r²SCAN's mean miss was 0.63 eV, or 56% of the measured shifts' mean size (59% in HSE06 and 52% in PBEsol). Of the 34 that were measured at 0.3 eV or more, it gave 33 the right sign and 1 almost no shift, but it gave the smaller shift of Si–H in silicon the wrong sign. All are lines of O, C, Si, Ge or As, so no metal's line was checked, and none was measured at a lone defect in a bulk crystal. They are of the same bond at a surface, at an interface or in a film, where its strain, screening and charge differ. Our shift was too large in 13 of the 14 where our defect was charged (mostly O–H), and too small in 15 of the 22 where it was neutral. On 6 shifts between two forms of a guest, mostly in heavily doped or implanted samples, r²SCAN's mean miss was 2.55 eV (89%), with every sign right. Most of that miss is from two shifts in SiO₂ between forms of opposite charge, which it made about 2.5 times too large.", "known_error": "In our tests in r²SCAN, a cell about twice as large moved 35 shifts at 16 charged defects by a mean 0.02 eV (1.5% of their mean size) and at most 0.08, and 12 shifts at 6 neutral ones by a mean 0.04 eV (6%) and at most 0.15, at a deep defect in silicon. A cutoff of 600 eV with harder PAW files for the light elements moved 20 shifts by a mean 0.01 eV (0.7%). Like atoms' core levels in the perfect cells differ by up to 0.04 eV, and mostly by under 0.01, so a shift of under 0.1 eV means little. Searching 61 defects again, with three times the random moves, found a lower state at 7 of their 183 stable charges (4%).", "notes": ["With one k-point, atoms that should be alike beside a deep defect in silicon can differ in their places and shifts, and the most shifted of them is the one given. ", "In our tests on a few gas molecules, the frozen core of this PAW file for Al put two Al 2p shifts a mean 0.15 eV (12%) off all-electron ΔSCF's in PySCF.", "In our tests on a few gas molecules, the frozen core of this PAW file for Si made Si 2p shifts about 10% larger than all-electron ΔSCF's in PySCF with bonds to F or Cl, and about 20% with bonds to O."], "lines": [{"line": "Al 2p", "atom": "Al1", "which": "the defect's own Al", "neighbours_in_r²SCAN": "3 Si at 2.39 to 2.40 Å and 1 Al at 2.83 Å", "against": "the line of Al_Si(-1) in the same crystal", "no_value": {"r²SCAN": "With the core hole, the far atoms feel about half of the usual charge or less, by a rough test of ours. So unless a filled defect level is only polarised, the valence band may have given the defect much of an electron, leaving a hole spread over the cell, whose energy this cell can't give."}}, {"line": "Si 2p", "atom": "Si3", "which": "the Si whose bonds the defect changes most, or one of several such, which is on or near a site of its own, 2.4 Å from the nearest part of the defect", "neighbours_in_r²SCAN": "3 Si at 2.34 to 2.37 Å and 1 Al at 2.39 Å", "against": "the line of Si in the perfect crystal", "shift_eV": {"r²SCAN": -0.45, "HSE06": -0.41, "PBEsol": -0.41}, "agreement_between_methods": "The three methods agree on the sign. They span 0.04 eV, or 9% of their mean size.", "parts_in_r²SCAN_eV": {"initial_state": -0.39, "screening": -0.06}, "alignment_and_images_included_in_r²SCAN_eV": -0.02, "reference_sites_in_r²SCAN": [{"neighbours": "4 Si at 2.36 Å"}]}], "structure_in_r²SCAN": {"shape": "One Al lies on a 4-fold site of Si, with 3 Si at 2.39 to 2.40 Å and 1 Al at 2.83 Å. One Al lies on a 4-fold site of Si, with 3 Si at 2.39 to 2.40 Å and 1 Al at 2.83 Å. Those two atoms are 2.83 Å apart.", "largest_force_eV_per_Å": 0.01, "triplet_above_the_closed_shell_at_this_structure_and_k_point_eV": 0.4, "nearest_and_most_shifted_atoms": {"columns": "atom, x, y and z (Å from the defect's middle), and initial-state shift (eV; Al 2p and Si 2p) from its own site in the perfect crystal, or for one of the defect's own atoms from its reference", "rows": ["Al1 -0.821 0.809 0.821 +1.10", "Al2 0.822 -0.809 -0.821 +1.10", "Si3 2.080 0.791 -2.080 -0.39", "Si4 -2.080 -0.791 2.080 -0.39", "Si5 2.068 -2.065 0.801 -0.34", "Si6 -0.801 -2.065 -2.067 -0.34", "Si7 -2.067 2.065 -0.801 -0.34", "Si8 0.801 2.065 2.067 -0.34", "Si9 -3.398 3.396 0.657 +0.11", "Si10 -0.657 3.395 3.398 +0.11", "Si11 0.657 -3.395 -3.398 +0.11", "Si12 3.398 -3.396 -0.657 +0.11", "Si13 -3.407 0.654 3.408 +0.05", "Si14 3.408 -0.654 -3.408 +0.06", "Si15 -3.443 -2.081 0.684 -0.07", "Si16 3.444 2.081 -0.684 -0.07"]}, "references": {"Al_Si(-1)": "One Al lies on a 4-fold site of Si, with 4 Si at 2.41 to 2.42 Å."}, "primitive_cell_Å": ["0.0000 2.7221 -2.7221", "-2.7221 -2.7221 0.0000", "0.0000 2.7221 2.7221"], "supercell_matrix": [[-3, -6, -3], [-3, 0, 3], [-3, 0, -3]], "nearest_image_Å": 16.3}, "run_times": ["r²SCAN relaxation in VASP, with core levels and a triplet's single point, 2 runs (216 atoms): 602 to 1,706 s each on 16 vCPUs (AMD EPYC).", "r²SCAN relaxation of the perfect cell in VASP, with core levels and Bader charges (216 atoms): 466 s on 16 vCPUs (AMD EPYC).", "r²SCAN single point in VASP, and its Bader charges in critic2 (216 atoms): 447 s on 16 vCPUs (Intel Xeon).", "r²SCAN single points without a core hole and with each, in VASP, from a semilocal warm-up, 3 runs (216 atoms): 481 to 641 s each on 16 vCPUs (AMD EPYC, Intel Xeon).", "HSE06 single point without a core hole, in VASP, from a semilocal warm-up, 2 runs (216 atoms): 938 to 1,251 s each on 16 vCPUs (AMD EPYC).", "HSE06 single point with a core hole, in VASP, from a semilocal warm-up, 2 runs (216 atoms): 870 to 1,045 s each on 16 vCPUs (AMD EPYC).", "PBEsol single points without a core hole and with each, in VASP, from a semilocal warm-up, 2 runs (216 atoms): 297 to 454 s each on 16 vCPUs (AMD EPYC, Intel Xeon).", "PBEsol single point without a core hole, in VASP, from a semilocal warm-up (216 atoms): 156 s on 16 vCPUs (AMD EPYC)."]}